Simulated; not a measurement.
{"formula": "SnGe3Te4", "space_group": "R3m", "property": "surface energy and work function", "of": {"face": "(1 1 -2 0)", "termination": "half a plane of Ge2Te2, with SnGeTe2 at 2.14 Å beneath it as cut"}, "method": {"name": "r²SCAN+rVV10 on a slab", "program": "dft", "known_error": "In our r²SCAN tests, work functions were 0.2 eV too low on average and up to 0.7 (37 faces of 16 crystals), and five elements' mean surface energies within 21% of measurement; compounds' are untested."}, "notes": ["The surface stress is rough: in our test on one face of a metal, it went from 0.8 to 1.9 N/m with the mesh and the thickness.", "The cut leaves half of one plane on each side, and a face that ends in a whole plane can have very different values.", "The slab is bare and stoichiometric. A learned potential (PET-OMat) chose its cut and starting positions, from which r²SCAN+rVV10 relaxed it, with its middle held. A reconstruction may have been missed, and no other thickness was tried.", "The values leave out spin–orbit coupling.", "The remaining notes are on the crystal's structure and ground state.", "The ground state's two gaps alone don't show whether spin–orbit coupling has inverted the bands."], "caution": "Some of these results are doubtful; see the notes after them.", "structure": {"cell": {"a": 8.494, "c": 11.069}, "sites": [["Sn", "3a", 0, 0, 0], ["Ge", "9b", 0.1666, 0.8334, 0.315], ["Te", "3a", 0, 0, 0.5189], ["Te", "9b", 0.1694, 0.8306, 0.8517]], "relaxed_in": "r²SCAN+rVV10", "starting_structure": "an ordered model of a disordered alloy, made by putting other elements into a structure from the Materials Project or the Crystallography Open Database and relaxing it with the learned potential PET-OMat", "slab": {"atoms": 24, "thickness_A": 12.7, "surface_cell": {"a": 6.14, "b": 8.86, "gamma": 86.6}}}, "values": {"surface_energy_J_per_m2": 0.47, "work_function_eV": null, "tensile_surface_stress_averaged_over_directions_N_per_m": 0.3, "outer_atoms_move_out_from_slab_middle_A": {"Ge": -0.39, "Te": -0.09}}, "ground_state": {"method": "r²SCAN+rVV10", "program": "dft", "energy_above_hull_meV_per_atom": 38, "magnetic_order": "none"}, "notes_on_the_results": {"notes": ["The crystal has next to no gap, but the slab has one of 0.58 eV, and its Fermi level is taken at the middle of that. So its levels are unreliable, and aren't given as values.", "The cut breaks 7.4 Ge–Te (2.83 Å) and 3.7 Sn–Te (3.16 Å) bonds per nm², besides 3.7 Ge–Te (3.33 Å) contacts, for the two new faces together.", "Another cut of this face gives 0.42 J/m².", "The remaining notes are on the crystal's structure and ground state.", "In r²SCAN+rVV10, a gap as narrow as this crystal's is often half the real one, or less."]}, "run_times": {"this_property": ["The learned potential PET-OMat, first guess at the structure, which DFT may not use (8 atoms): 8 s on 4 vCPUs (Intel Xeon).", "The learned potential PET-OMat, screening and relaxations of candidate slabs, 3 runs (at most 128 atoms): from 41 s (1 face) to 3.1 min (12 faces) on 16 vCPUs, summing to 4.6 min.", "r²SCAN+rVV10 relaxation in a fixed cell, 6 runs (cell with vacuum): from 53 s (24 atoms, 30 k-points, 5 steps) to 2.0 min (24 atoms, 30 k-points, 6 steps) on 16 vCPUs (AMD EPYC), summing to 8.4 min.", "r²SCAN+rVV10 single point, 10 runs: from 26 s (8 atoms, 891 k-points) to 1.7 min (48 atoms, 35 k-points, cell with vacuum) on 16 vCPUs (AMD EPYC), summing to 11 min.", "r²SCAN+rVV10 single point with band energies, 6 runs (cell with vacuum): from 63 s (24 atoms, 81 k-points, bands at 13 k-points) to 2.1 min (24 atoms, 63 k-points, bands at 20 k-points) on 16 vCPUs (AMD EPYC), summing to 9.5 min.", "Together these used 8.9 vCPU-hours.", "These runs were for 6 cuts of its faces together."]}}